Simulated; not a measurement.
{"formula": "CsPdHCl6", "space_group": "P-1", "property": "refractive index and optical absorption", "method": {"name": "r²SCAN+rVV10 by independent particles, moved to HSE06's gap, without excitons, local fields, phonons or spin–orbit coupling", "program": "dft", "known_error": "In our tests on 54 crystals with direct gaps over 1.2 eV, it missed the refractive index measured below the gap by 3% on average, while Abbe numbers were about a quarter too high, and absorption near the edge was often only half the measured."}, "notes": ["The onsets share the error of HSE06's gap. We have no test on such crystals, and in our tests on nine compounds of Pd, Pt or Ir without moments, none an oxide, fluoride or chloride, HSE06 missed the measured gap by 0.3 eV on average, either way.", "Coordinates of k are in the reciprocal axes of the conventional cell.", "The remaining notes are on the crystal's structure and ground state.", "In our tests on compounds of Rh, Ir, Pd, Pt or Au with oxygen or a halogen, the gap in r²SCAN+rVV10 was typically 30 to 50% narrower than HSE06's, which may itself be too wide."], "caution": "The crystal's structure or ground state is in some doubt; see the notes after the results.", "structure": {"cell": {"a": 5.938, "b": 6.181, "c": 6.386, "alpha": 77.5, "beta": 77.07, "gamma": 92.42}, "sites": [["Cs", "1a", 0, 0, 0], ["Pd", "1h", 0.5, 0.5, 0.5], ["H", "1g", 0, 0.5, 0.5], ["Cl", "2i", 0.2732, 0.5528, 0.8291], ["Cl", "2i", 0.1736, 0.3313, 0.4314], ["Cl", "2i", 0.42, 0.8431, 0.3101]], "relaxed_in": "r²SCAN+rVV10", "starting_structure": "a calculated one from the Alexandria database"}, "values": {"refractive_index_at_long_wavelengths": 2.15, "electronic_permittivity": 4.62, "refractive_index_at_589_nm": 2.47, "refractive_index_at_589_nm_by_polarisation": {"at 7° from b": 2.29, "nearly perpendicular to the ab plane": 2.42, "at 4° from a": 2.7}, "birefringence_at_long_wavelengths": 0.191, "birefringence_at_589_nm": 0.409, "abbe_number": null, "onset_of_direct_absorption_at_1_per_μm_eV": 2.32, "onset_above_band_gap_eV": 0.07, "onset_of_direct_absorption_at_10_per_μm_eV": 2.46, "direct_absorption_at_589_nm_per_μm": 0, "efficiency_of_an_ideal_solar_cell_0.5_μm_thick_by_direct_absorption_percent": 15.6}, "ground_state": {"method": "r²SCAN+rVV10", "program": "dft", "energy_above_hull_meV_per_atom": 45, "magnetic_order": "none"}, "notes_on_the_results": {"notes": ["Every transition is moved up by 0.98 eV, which makes the least direct gap 2.29 eV, as in HSE06. The band gap in HSE06 is 2.25 eV, and without phonons nothing is absorbed between the two.", "The transition across r²SCAN+rVV10's least direct gap, at a point near k = (0.33, −0.43, 0.24), is weak: its Kane energy 2|p|²/m is 0.02 eV, as a mean over polarisations. The first transition at that point whose mean Kane energy is 1 eV or more lies 2.59 eV higher.", "Some polarisation reaches 1 per μm at 2.29 eV, and at 2.39 eV all of them do, a spread of 0.10 eV. The first polarisation lies at 43° from a and the last at 25° from b, 66° apart.", "Up to 9 eV, the mean ε₂, smoothed by 0.1 eV, has peaks of 4.6 at 3.1 eV, 3.5 at 4.3 eV and 6.0 at 5.4 eV.", "The mean index rises by 0.4677 from 656 to 486 nm, for an Abbe number of 3.2, which doesn't count, since the crystal absorbs at or near those wavelengths.", "Sunlight (AM1.5G) offers 9.8 mA/cm² above the band gap of 2.25 eV, of which a film 500 nm thick on a mirror, with no reflection at its front, absorbs 8.7. With only the radiative loss of a perfect absorber with that gap, a film's efficiency would be 15.6%.", "The remaining notes are on the crystal's structure and ground state.", "The crystal's relaxation moved far from the starting structure."]}, "run_times": {"this_property": ["HSE06 single point with band energies (9 atoms, 75 k-points, bands at 10 k-points): 29 s on 16 vCPUs (Intel Xeon).", "r²SCAN+rVV10 single point with independent-particle optics (9 atoms, 96 k-points, 48-point k-mesh for the optics, 82 bands, k·p interpolation between the k-points): 33 s on 4 vCPUs (AMD EPYC).", "r²SCAN+rVV10 single point with independent-particle optics (9 atoms, 96 k-points, 1 k-point for the optics, 19 empty bands): 21 s on 4 vCPUs (AMD EPYC).", "Together these used 11 vCPU-minutes."]}}